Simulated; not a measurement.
{"formula": "CrSbS2", "space_group": "R-3m", "property": "magnetic moments under pressure", "method": {"name": "r²SCAN, from cells of slightly less and more volume with the shape and atoms relaxed, at 0 K", "program": "dft", "known_error": "In our tests of r²SCAN on three strongly magnetic metals, the net moment's fall with pressure was within 12% of the measured one in two of them, but three times too small in YFe₂, and in 29 crystals whose d ln m/d ln V was 1 or more, another meta-GGA found no magnetic order in half, and typically differed by a factor of two in the rest."}, "notes": ["The values leave out spin–orbit coupling.", "The remaining notes are on the crystal's structure and ground state.", "Without a U, r²SCAN can turn an insulating sulfide or selenide with moments into a metal, as r²SCAN did GaV₄S₈ in our tests, though most such metals had no gap in HSE06 either.", "r²SCAN can give a metal moments that are too large, or that the real one lacks, and can choose the wrong order."], "values": {"log_moment_slope_with_log_volume": 0.43, "hydrostatic_bulk_modulus_GPa": 75.2}, "structure": {"cell": {"a": 3.477, "c": 24.065}, "sites": [["Cr", "3a", 0, 0, 0], ["Sb", "3b", 0, 0, 0.5], ["S", "6c", 0, 0, 0.3871]], "relaxed_in": "r²SCAN", "starting_structure": "a calculated one from the Alexandria database"}, "ground_state": {"method": "r²SCAN", "program": "dft", "energy_above_hull_meV_per_atom": 45, "magnetic_order": "antiferromagnetic"}, "notes_on_the_results": {"notes": ["With 2% less and more volume (steps of 0.02 in ln V), and the shape and atoms relaxed, in the same magnetic order, the pressure changes by +1.57 and −1.43 GPa, which is a bulk modulus of 75.2 GPa. Each 1% of volume changes a by 0.39% and c by 0.22%.", "The integral of the spin density's size, which is 0.83 μB per atom, changes by −0.86% when squeezed and by +0.86% when stretched, so d ln m/d ln V is 0.43."]}, "run_times": {"this_property": ["r²SCAN relaxation in a fixed cell, 5 runs (8 atoms, 529 k-points, spin-polarised): from 5 s to 13 s (both of those: 2 steps) on 16 vCPUs, summing to 47 s."]}}